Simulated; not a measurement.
{"formula": "Cs2CO3", "space_group": "P6_3/mmc", "property": "electric field gradients and quadrupole couplings", "method": {"name": "r²SCAN", "program": "dft", "known_error": "In our tests on 74 crystals, 83 quadrupole couplings of various elements lay typically 10% from the measured ones, and within 25% four times in five, though small ones can be far off."}, "notes": ["The gradients are for atoms at rest. Vzz is the tensor's principal value of largest size. A coupling is the size of eQVzz/h, for the isotope's tabulated quadrupole moment Q (Stone, IAEA, INDC(NDS)-0833, 2021). A site's number counts its element's sites in the structure's order.", "The remaining notes are on the crystal's structure and ground state.", "The gap in r²SCAN is typically 20 to 30% too narrow, by our tests."], "caution": "Some of these results are doubtful; see the notes after them.", "structure": {"cell": {"a": 6.298, "c": 7.525}, "sites": [["Cs", "2a", 0, 0, 0], ["Cs", "2c", "1/3", "2/3", 0.25], ["C", "2d", "1/3", "2/3", 0.75], ["O", "6h", 0.7852, 0.5704, 0.25]], "relaxed_in": "r²SCAN", "starting_structure": "a calculated one from the Materials Cloud three-dimensional crystals database, as copied in the data set Massive Atomic Diversity"}, "values": {"sites": {"Cs1": {"Vzz_1e21_V_per_m2": 0.173, "asymmetry": 0.0, "isotope": "133Cs", "quadrupole_coupling_size_MHz": 0.014, "highest_NQR_line_MHz": 0.003}, "Cs2": {"Vzz_1e21_V_per_m2": 15.8, "asymmetry": 0.0, "isotope": "133Cs", "quadrupole_coupling_size_MHz": 1.31, "highest_NQR_line_MHz": 0.281}, "C": {"Vzz_1e21_V_per_m2": 3.08, "asymmetry": 0.0}, "O": {"Vzz_1e21_V_per_m2": -12.0, "asymmetry": 0.96, "Vzz_axis": "at right angles to c", "isotope": "17O", "quadrupole_coupling_size_MHz": 7.42, "highest_NQR_line_MHz": 1.98}}}, "ground_state": {"method": "r²SCAN", "program": "dft", "energy_above_hull_meV_per_atom": 14, "magnetic_order": "none"}, "notes_on_the_results": {"notes": ["By Löwdin's projections, O's p orbital along the axis of Vzz holds 1.80 electrons, and the two across it 1.52 each on average. These counts move charge from anions to cations, so they compare only between sites with like neighbours, and to about 0.03 electron. In our tests such counts followed large changes of a gradient, but not always those of about 10%.", "Where the asymmetry is near 1, Vzz's sign and axis say little.", "The remaining notes are on the crystal's structure and ground state.", "The crystal lies 14 meV per atom above another structure of this formula, one from the Materials Project in space group P2_1/c."]}, "run_times": {"this_property": ["r²SCAN single point with electric field gradients (12 atoms, 180 k-points): 7 s on 4 vCPUs (AMD EPYC).", "r²SCAN single point (12 atoms, 180 k-points): 13 s on 4 vCPUs (AMD EPYC).", "Together these used 80 vCPU-seconds."]}}